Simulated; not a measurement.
{"formula": "Na2Cu2HfSe4", "space_group": "C2/m", "property": "electric field gradients and quadrupole couplings", "method": {"name": "r²SCAN", "program": "dft", "known_error": "In our tests on 74 crystals, 83 quadrupole couplings of various elements lay typically 10% from the measured ones, and within 25% four times in five, though small ones can be far off."}, "notes": ["The gradients are for atoms at rest. Vzz is the tensor's principal value of largest size. A coupling is the size of eQVzz/h, for the isotope's tabulated quadrupole moment Q (Stone, IAEA, INDC(NDS)-0833, 2021). A site's number counts its element's sites in the structure's order.", "Spin–orbit coupling is left out, which can move the gradients at and beside Hf. In our tests it moved some heavy elements' by next to nothing, and Bi's in Bi₂Se₃ by over half.", "The remaining notes are on the crystal's structure and ground state.", "r²SCAN puts Cu's and Ag's filled d levels too high, so such a compound's gap is typically 0.6 to 1.1 eV too narrow, and can close."], "caution": "Some of these results are doubtful; see the notes after them.", "values": {"sites": {"Na": {"Vzz_1e21_V_per_m2": -0.35, "asymmetry": 1.0, "isotope": "23Na", "quadrupole_coupling_size_MHz": 0.884, "highest_NQR_line_MHz": 0.51}, "Cu": {"Vzz_1e21_V_per_m2": 1.49, "asymmetry": 0.43, "Vzz_axis": "at 31° to its shortest bond (to Se)", "isotope": "63Cu", "quadrupole_coupling_size_MHz": 7.93, "highest_NQR_line_MHz": 4.09}, "Hf": {"Vzz_1e21_V_per_m2": -8.48, "asymmetry": 0.56, "isotope": "177Hf", "quadrupole_coupling_size_MHz": 691, "highest_NQR_line_MHz": 143}, "Se1": {"Vzz_1e21_V_per_m2": 8.15, "asymmetry": 0.27}, "Se2": {"Vzz_1e21_V_per_m2": -4.02, "asymmetry": 0.3}}}, "structure": {"cell": {"a": 14.226, "b": 3.863, "c": 7.375, "beta": 112.46}, "sites": [["Na", "4i", 0.1381, 0, 0.5659], ["Cu", "4i", 0.3152, 0, 0.0102], ["Hf", "2a", 0, 0, 0], ["Se", "4i", 0.203, 0, 0.2061], ["Se", "4i", 0.4886, 0, 0.2469]], "relaxed_in": "r²SCAN", "starting_structure": "a calculated one, made by putting other elements into a structure from the Materials Project or the Crystallography Open Database and relaxing it with the learned potential PET-OMat"}, "ground_state": {"method": "r²SCAN", "program": "dft", "energy_above_hull_meV_per_atom": 16, "magnetic_order": "none"}, "notes_on_the_results": {"notes": ["By Löwdin's projections, Cu's d orbitals hold 9.81 electrons, and dxy + dx²−y² − (dxz + dyz)/2 − dz² is +0.02, with z along the axis of Vzz. These counts move charge from anions to cations, so they compare only between sites with like neighbours, and to about 0.03 electron. A positive imbalance makes Vzz more positive, but uneven p orbitals, which aren't counted, often outweigh it.", "Where the asymmetry is near 1, Vzz's sign and axis say little."]}, "run_times": {"this_property": ["r²SCAN single point with electric field gradients, 2 runs (9 atoms): 25 s (2,400 k-points) and 61 s (1,125 k-points) on 16 vCPUs.", "r²SCAN single point (9 atoms, 525 k-points): 14 s on 16 vCPUs (AMD EPYC).", "Together these used 27 vCPU-minutes."]}}